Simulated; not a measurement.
{"formula": "SrYAgTe3", "space_group": "Pnma", "property": "relaxed structure and formation energy", "method": {"name": "r²SCAN+rVV10", "program": "dft"}, "notes": ["A learned potential took the relaxation's first steps, and DFT finished it. No distortion of lower symmetry was looked for, except any that an order of spins or orbitals brings, so the crystal may be unstable against one.", "The values with spin–orbit coupling rest on a further run, with no atom moved. All the others leave it out.", "The hull is built from a list of measured and predicted phases of these elements, in the same method. Most of those were relaxed by a learned potential and then loosely by DFT, which in a few left the potential's cell as it was.", "In our tests the cohesive energies of 22 transition metals missed by 0.4 eV per atom on average, and a compound carries its elements' errors in proportion.", "A label such as Te1 counts that element's sites, in the structure's order.", "Our list of phases has no other structure of this formula, so none was compared.", "r²SCAN+rVV10 puts Cu's and Ag's filled d levels too high, so such a compound's gap is typically 0.6 to 1.1 eV too narrow, and can close.", "With spin–orbit coupling a gap in r²SCAN+rVV10 is usually too narrow, so it needn't be nearer the real one than the gap without."], "caution": "Some of these results are doubtful; see the notes after them.", "values": {"formation_energy_eV_per_atom": -1.431, "energy_above_hull_meV_per_atom": 0, "cohesive_energy_eV_per_atom": 4.26, "band_gap_eV": 1.1, "gap_is_direct": true, "least_direct_gap_eV": 1.1, "density_g_per_cm3": 5.95, "volume_Å3_per_atom": 31.06, "magnetic_order": "none", "formation_energy_with_spin_orbit_eV_per_atom": -1.423, "band_gap_with_spin_orbit_eV": 0.93, "least_direct_gap_with_spin_orbit_eV": 0.93, "dimensions_of_bonding": 3, "is_polar": false, "nearest_neighbours_Å": {"Ag–Te": 2.84, "Y–Te": 3.04, "Sr–Te": 3.31}, "neighbours": {"Ag": "4 Te (1 at 2.84, 2 at 2.88 and 1 at 2.92 Å), 2 Ag at 2.95 Å, 2 Y at 3.59 Å and 1 Sr at 3.68 Å [AgTe₄ tetrahedron, angles 99 to 119°]", "Sr": "7 Te (6 at 3.31 to 3.41 and 1 at 3.92 Å) and 3 Ag (1 at 3.68 and 2 at 3.87 Å) [1 more Te at 4.47 Å]", "Y": "6 Te (1 at 3.04, 3 at 3.08 and 2 at 3.09 Å) and 2 Ag at 3.59 Å [YTe₆ octahedron, angles 85 to 100°]", "Te1": "3 Ag (2 at 2.88 and 1 at 2.92 Å), 1 Y at 3.04 Å and 2 Sr at 3.34 Å", "Te2": "1 Ag at 2.84 Å, 2 Y at 3.08 Å and 3 Sr (2 at 3.41 and 1 at 3.92 Å)", "Te3": "3 Y (1 at 3.08 and 2 at 3.09 Å) and 2 Sr at 3.31 Å"}, "lowest_mixture_of_other_formulas": [{"formula": "SrY2Te4", "space_group": "Pnma", "share_of_atoms": 0.583, "formation_energy_eV_per_atom": -1.789, "structure_is_by_analogy": true}, {"formula": "Ag2Te", "space_group": "P2_1/c", "share_of_atoms": 0.25, "formation_energy_eV_per_atom": -0.081, "structure_is_from": "the Materials Project"}, {"formula": "SrTe", "space_group": "Fm-3m", "share_of_atoms": 0.167, "formation_energy_eV_per_atom": -2.04, "structure_is_from": "the Materials Project"}], "energy_above_that_mixture_meV_per_atom": -27}, "structure": {"cell": {"a": 14.621, "b": 4.392, "c": 11.608}, "sites": [["Ag", "4c", 0.0061, 0.25, 0.0845], ["Sr", "4c", 0.2776, 0.25, 0.548], ["Y", "4c", 0.4866, 0.25, 0.8286], ["Te", "4c", 0.117, 0.25, 0.8758], ["Te", "4c", 0.1478, 0.25, 0.252], ["Te", "4c", 0.3914, 0.25, 0.0651]], "relaxed_in": "r²SCAN+rVV10", "before_relaxation": {"source": "a calculated one from the Open Quantum Materials Database", "space_group": "Pnma", "cell": {"a": 14.713, "b": 4.405, "c": 11.668}, "sites": [["Ag", "4c", 0.0075, 0.25, 0.0877], ["Sr", "4c", 0.2773, 0.25, 0.548], ["Y", "4c", 0.4859, 0.25, 0.8281], ["Te", "4c", 0.1172, 0.25, 0.8751], ["Te", "4c", 0.1501, 0.25, 0.2534], ["Te", "4c", 0.3919, 0.25, 0.0654]]}}, "notes_on_the_results": {"notes": ["Through its 4 Te, Ag shares edges with 2 Ag, 3 Sr and 2 Y, and corners with 2 Ag (Ag–Te–Ag 100°), 3 Sr and 1 Y. Through its 7 Te, Sr shares faces with 2 Sr, edges with 3 Ag and 4 Y, and corners with 3 Ag, 4 Sr and 6 Y. Through its 6 Te, Y shares edges with 2 Ag, 4 Sr and 4 Y, and corners with 1 Ag and 6 Sr.", "The formation energy is relative to fcc Ag, fcc Sr (ferromagnetic in r²SCAN+rVV10, unlike the real metal; the moments lower that metal by about 8 meV per Sr atom), hcp Y (ferromagnetic in r²SCAN+rVV10, unlike the real metal; the moments lower that metal by about 40 meV per Y atom) and trigonal Te.", "The relaxed crystal is itself among the listed phases, one from OQMD.", "No moments survive from a start with parallel spins.", "The band gap is direct, at Γ.", "Its band edges weren't searched for again with spin–orbit coupling, so its gap with that may be too wide."], "on_the_method": {"known_error": "On compounds with a large volume per atom in our tests, it missed measured formation enthalpies by 0.06 eV per atom and volumes by 1.7% on average. Its competing phases and elements may have used any of our builds. Put on one zero, their energies agreed within 0.13 meV per atom in nine of ten, but about one magnetic run in fifty ended in another state."}}, "run_times": {"relaxation_and_ground_state": ["The learned potential PET-MAD, first guess at the structure, which DFT may not use (24 atoms): 18 s on 4 vCPUs (Intel Xeon).", "r²SCAN+rVV10 single point, 2 runs (24 atoms, 12 k-points): 28 s and 2.1 min (spin-polarised) on 4 vCPUs (Intel Xeon).", "r²SCAN+rVV10 single point (24 atoms, 60 k-points): 13 s on 16 vCPUs (AMD EPYC).", "r²SCAN+rVV10 relaxation (24 atoms, 12 k-points, 6 steps): 21 s on 16 vCPUs (Intel Xeon).", "r²SCAN+rVV10 single point with band energies (24 atoms, 12 k-points, bands at 45 k-points): 19 s on 16 vCPUs (AMD EPYC).", "r²SCAN+rVV10 single point with band energies (24 atoms, 12 k-points, bands at 4 k-points): 45 s on 4 vCPUs (Intel Xeon).", "r²SCAN+rVV10+SOC single point with band energies (24 atoms, 12 k-points, bands at 9 k-points): 52 s on 16 vCPUs (Intel Xeon).", "Together these used 42 vCPU-minutes."]}}